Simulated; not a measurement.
{"material": "amorphous HfO₂", "defect": "Ir in place of Hf", "method": "These results are calculated by density functional theory, in the hybrid HSE06 unless a key names another functional. The film is modelled by 6 periodic cells, with no surface, which were chosen from 12 for a low energy and a wide gap. First the learned potential PET-MAD-S 1.6 quenched them from the melt at about 70 K/ps, with springs to keep hot anions from pairing. r²SCAN then aged each by keeping whichever of over 100 local disturbances lowered it, and r²SCAN+rVV10 relaxed it to zero stress. Plain r²SCAN then relaxed its atoms once more. Each site is a random Hf atom of a cell. The film only relaxes about the defect, and isn't melted or annealed with it, so an impurity that was there during growth may be bonded otherwise. Our plane-wave PAW DFT code relaxed each charge at fixed volume and spin, first in r²SCAN (500 eV) from distorted starts and from the neighbouring charges' structures, and then in HSE06 (450 eV) from the best of those, at Γ. Spin–orbit coupling and zero-point motion are left out. Charged cells have Kumagai and Oba's correction, and vertical levels that of Gake et al., both in our own code, with the film's dielectric constants from perturbation theory in r²SCAN, at Γ in one to three of its cells.", "known_error": "In our tests, mostly on vacancies, H and main-group guests in oxides and nitrides, a site's thermodynamic level in HSE06 moved by 0.05 eV in VASP at the same structures (root mean square), by 0.2 in a cell four times as large, and by 0.2 with 60% more starts, which moved a mean of six sites by 0.1. Most hardly moved, and a few by 1 eV or more. Those starts moved HSE06's vertical levels by 0.4 eV, and formation energies in both HSE06 and r²SCAN by 0.2, apart from two sites in Si₃N₄. Where we compared them, HSE06's gaps of such cells lay from about 1.5 eV under measured ones (SiO₂ and AlN) to about 1 over (Nb₂O₅), so whether a level near an edge is in a real film's gap isn't settled.", "check_against_measurements": "In HSE06, eleven vertical levels in amorphous oxides were 0.9 eV from measured absorption, photoemission and detrapping energies (root mean square), which misses our bar of 0.6, though an absorption also has the attraction that these leave out. The error in a change was 1.2 eV, against 2.1 for predicting none. HSE06's thermodynamic levels in two silicate glasses failed against redox potentials in melts: under 80% of pairs were in order, and changes were worse than predicting none. A melt compensates each charge and these cells don't, and the errors follow the defect's charge, by about 1 eV for each unit.", "definitions": "A level is the Fermi level at which two relaxed charges are equal in energy, whatever barrier lies between them. A vertical level keeps the atoms of its first charge, and has no attraction between electron and hole. Each method's edges are its own highest filled and lowest empty levels of the same cell with nothing added. They can be tail states, and they and the film's own traps can lie on the miscoordinated atoms that a fast quench leaves. U is the level at which a charge gains an electron less that at which it loses one. It is given only at sites where every carrier is on or beside the defect, and the spin on the Ir changes in both steps with no bond between anions made or broken, so its mean needn't be the difference of the mean levels. A carrier counts as spread if under about half of it lies in a sphere of 15 atoms' volume. So small a cell can't hold a shallow, hydrogen-like state. A state with no unpaired electron is spin-restricted. Each method has its own state of each charge, which is the lowest that it found, except that one with a spread carrier has to be 0.7 eV lower to count, and one with a carrier trapped elsewhere 0.5 eV. Charges that weren't tried can be lower, as the film itself can trap further carriers. A bond is any contact within 0.45 Å of the covalent radii's sum that no third atom bridges at over 80°. Formation energies have the Fermi level at the method's own valence edge, and exchange atoms with fcc Ir and hcp Hf. They leave out what the glass itself gained, where undoing the defect shows a gain. If the Ir held all the change, its formal valence would be the charge plus 4. An atom's spin or share is that in its Voronoi cell.", "charges_tried": ["+1", "0", "−1", "−2", "−3"], "site": "5 of 6", "place_angstrom": [5.07, 8.08, 0.46], "bonds_of_the_Hf_that_was_there_in_r2scan": "O at 1.99, O at 2.07, O at 2.08, O at 2.09, O at 2.15, O at 2.18, O at 2.71 Å", "the_host_cells_atoms_by_number_of_bonds_in_r2scan": {"Hf": {"5": 1, "6": 17, "7": 16, "8": 1, "9": 1}, "O": {"2": 2, "3": 48, "4": 22}}, "structure_before_relaxing_made_from_the_r2scan_host": {"lattice_angstrom": [[11.121, 0.202, -0.323], [0.203, 11.042, -0.149], [-0.323, -0.149, 10.817]], "positions_angstrom": {"Hf1": [4.98, 5.27, 3.17], "Hf2": [10.66, 5.91, 9.07], "Hf3": [10.78, 9.32, 4.62], "Hf4": [8.72, 0.39, 9.89], "Hf5": [2.32, 7.56, 9.04], "Hf6": [1.1, 0.61, 3.82], "Hf7": [5.89, 2.84, 9.09], "Hf8": [9.4, 3.11, 7.99], "Hf9": [2.0, 3.44, 8.98], "Hf10": [10.93, 4.09, 4.29], "Hf11": [3.6, 10.79, 1.56], "Hf12": [7.27, 9.58, 3.83], "Hf13": [7.41, 6.51, 8.43], "Hf14": [3.95, 2.83, 0.96], "Hf15": [3.06, 3.45, 5.33], "Hf16": [4.77, 7.04, 6.09], "Hf17": [9.9, 5.91, 1.85], "Hf18": [1.32, 6.04, 6.31], "Hf19": [1.15, 1.34, 0.29], "Hf20": [9.69, 2.65, 1.61], "Hf21": [2.74, 8.35, 3.7], "Hf22": [10.43, 8.99, 8.41], "Hf23": [6.66, 0.23, 1.15], "Hf24": [2.11, 5.66, 0.87], "Hf25": [8.87, 1.4, 5.24], "Hf26": [3.83, 10.67, 5.91], "Hf27": [0.79, 0.04, 7.75], "Hf28": [7.2, 9.42, 6.94], "Hf29": [5.41, 1.33, 4.02], "Hf30": [8.52, 8.48, 0.38], "Hf31": [6.93, 5.32, 0.62], "Hf32": [4.43, 10.72, 9.2], "Hf33": [6.43, 3.91, 5.71], "Hf34": [0.59, 8.79, 1.26], "Hf35": [8.18, 6.65, 5.09], "O36": [8.67, 4.35, 1.07], "O37": [10.14, 7.97, 1.64], "O38": [5.57, 1.1, 10.1], "O39": [9.6, 5.77, 3.84], "O40": [1.12, 7.64, 5.08], "O41": [0.56, 7.69, 10.29], "O42": [5.56, 6.47, 1.66], "O43": [5.19, 10.17, 0.38], "O44": [9.01, 8.42, 4.2], "O45": [1.25, 2.38, 4.8], "O46": [3.94, 3.25, 9.78], "O47": [5.96, 7.8, 7.59], "O48": [0.91, 9.47, 3.23], "O49": [6.46, 4.76, 9.46], "O50": [1.7, 5.43, 9.55], "O51": [2.92, 0.15, 7.9], "O52": [0.31, 6.98, 7.92], "O53": [10.58, -0.02, 9.11], "O54": [3.12, 10.57, 3.61], "O55": [3.07, 6.75, 7.3], "O56": [9.07, 7.45, 9.44], "O57": [3.5, 6.95, 0.02], "O58": [9.49, 2.67, 3.74], "O59": [3.82, 1.52, 5.39], "O60": [0.0, 3.83, 8.78], "O61": [4.81, 3.33, 3.99], "O62": [5.56, 10.47, 4.6], "O63": [1.73, 7.18, 2.15], "O64": [0.06, 5.55, 0.54], "O65": [4.97, 1.23, 2.02], "O66": [7.13, 9.21, 1.81], "O67": [4.55, 5.03, 5.66], "O68": [10.21, 1.58, 6.78], "O69": [8.44, 3.38, 6.28], "O70": [6.57, 8.01, 5.03], "O71": [6.51, 7.24, 10.26], "O72": [10.36, 2.31, -0.39], "O73": [5.53, 10.49, 7.42], "O74": [10.8, 5.14, 6.0], "O75": [7.87, 2.03, 8.84], "O76": [2.0, 3.34, 0.27], "O77": [7.16, 0.42, 3.14], "O78": [8.53, 7.67, 6.91], "O79": [7.39, 10.06, 10.35], "O80": [1.75, 4.89, 4.66], "O81": [3.7, 8.69, 5.56], "O82": [8.36, -1.0, 8.35], "O83": [6.99, 5.67, 6.59], "O84": [2.42, 1.56, 2.18], "O85": [3.38, 4.58, 2.01], "O86": [4.05, 6.82, 4.01], "O87": [1.18, 1.61, 9.02], "O88": [6.84, 5.29, 4.09], "O89": [5.77, 3.83, 1.31], "O90": [3.92, 8.78, 2.04], "O91": [2.39, 3.99, 7.09], "O92": [8.87, 5.04, 8.53], "O93": [8.27, 1.39, 0.86], "O94": [10.12, 9.84, -0.04], "O95": [8.08, 10.58, 5.48], "O96": [11.11, 1.24, 1.8], "O97": [1.44, 9.28, 8.47], "O98": [1.82, 10.35, 0.72], "O99": [5.49, 3.0, 7.24], "O100": [10.67, 9.74, 6.53], "O101": [1.69, 10.79, 5.66], "O102": [6.91, 2.06, 5.01], "O103": [10.45, 11.26, 4.11], "O104": [3.31, 0.96, -0.1], "O105": [8.13, 6.72, 1.45], "O106": [3.96, 8.71, 9.39], "O107": [11.02, 4.19, 2.27], "Ir108": [5.07, 8.08, 0.46]}}, "gap_in_hse06_ev": 5.72, "gap_in_r2scan_ev": 4.56, "levels": [{"charges": "+1/0", "above_valence_edge_in_hse06_ev": 1.56, "below_conduction_edge_in_hse06_ev": 4.16, "above_valence_edge_in_r2scan_ev": 1.0}, {"charges": "0/−1", "above_valence_edge_in_hse06_ev": 2.26, "below_conduction_edge_in_hse06_ev": 3.45, "above_valence_edge_in_r2scan_ev": 1.66}, {"charges": "−1/−2", "above_valence_edge_in_hse06_ev": 4.56, "below_conduction_edge_in_hse06_ev": 1.16, "above_valence_edge_in_r2scan_ev": 3.72}, {"charges": "−2/−3", "above_valence_edge_in_hse06_ev": 3.95, "below_conduction_edge_in_hse06_ev": 1.76, "above_valence_edge_in_r2scan_ev": 3.01}, {"charges": "−1/−3", "above_valence_edge_in_hse06_ev": 4.25, "below_conduction_edge_in_hse06_ev": 1.46, "above_valence_edge_in_r2scan_ev": 3.37}], "vertical_levels": [{"from_charge": "+1", "to_charge": "0", "above_valence_edge_in_hse06_ev": 3.06, "below_conduction_edge_in_hse06_ev": 2.65}, {"from_charge": "0", "to_charge": "+1", "above_valence_edge_in_hse06_ev": 0.65, "below_conduction_edge_in_hse06_ev": 5.07}, {"from_charge": "0", "to_charge": "−1", "above_valence_edge_in_hse06_ev": 3.23, "below_conduction_edge_in_hse06_ev": 2.49}, {"from_charge": "−1", "to_charge": "0", "above_valence_edge_in_hse06_ev": 1.38, "below_conduction_edge_in_hse06_ev": 4.34}, {"from_charge": "−1", "to_charge": "−2", "above_valence_edge_in_hse06_ev": 5.96, "below_conduction_edge_in_hse06_ev": -0.24, "notes_on_hse06": ["Here it lies within the conduction band."]}, {"from_charge": "−2", "to_charge": "−1", "above_valence_edge_in_hse06_ev": 2.71, "below_conduction_edge_in_hse06_ev": 3.0}, {"from_charge": "−3", "to_charge": "−2", "above_valence_edge_in_hse06_ev": 2.18, "below_conduction_edge_in_hse06_ev": 3.54}], "u_by_charge_in_hse06_ev": {"0": 0.7, "−1": 2.3, "−2": -0.61}, "states_in_hse06": [{"charge": "+1", "unpaired_electrons": 2, "carriers": "on or beside the defect", "lowest_of_the_charges_tried_at_fermi_levels": "below 1.56 eV", "formation_energy_in_r2scan_ev": 9.3, "correction_included_in_hse06_ev": -0.03, "bonds_of_the_added_Ir": "O at 1.79, O at 1.97, O at 2.00, O at 2.04, O at 2.07, O at 2.08 Å", "atoms_with_most_spin": [{"atom": "Ir108", "spin": 1.13}, {"atom": "O57", "spin": 0.52, "from_the_added_atom_angstrom": 1.8, "bonds": "Ir at 1.79, Hf at 2.23 Å"}], "other_minima": [{"uncorrected_energy_over_this_in_hse06_ev": 0.12, "unpaired_electrons": 0}], "unpaired_electrons_tried_in_either_method": [0, 2, 4], "starts": {"HSE06": 2, "r²SCAN": 13}, "largest_force_ev_per_angstrom": 0.031, "relaxed_positions_of_atoms_that_moved_over_0.15_angstrom": {"Hf17": [9.74, 6.03, 1.94], "Hf19": [1.1, 1.21, 0.2], "Hf24": [1.58, 5.12, 1.26], "O36": [8.57, 4.4, 1.24], "O42": [5.5, 6.61, 1.69], "O43": [5.33, 9.97, 0.56], "O50": [1.61, 5.39, 9.98], "O54": [3.17, 10.35, 3.51], "O57": [4.08, 6.61, -0.45], "O63": [1.56, 6.95, 2.16], "O64": [-0.31, 5.54, 0.53], "O66": [7.49, 9.41, 1.88], "O69": [8.44, 3.49, 6.16], "O76": [1.93, 3.17, 0.35], "O83": [6.83, 5.72, 6.58], "O84": [2.52, 1.43, 2.24], "O85": [3.28, 4.43, 2.13], "O89": [5.67, 3.95, 1.41], "O90": [3.53, 8.56, 1.65], "O102": [6.87, 2.01, 5.15], "O106": [3.8, 8.8, 9.59], "O107": [11.21, 4.38, 2.21], "Ir108": [4.94, 7.95, 0.36]}}, {"charge": "0", "unpaired_electrons": 1, "carriers": "on or beside the defect", "lowest_of_the_charges_tried_at_fermi_levels": "above 1.56 eV and below 2.26 eV", "formation_energy_in_r2scan_ev": 10.29, "bonds_of_the_added_Ir": "O at 1.91, O at 1.97, O at 1.98, O at 2.00, O at 2.11, O at 2.21 Å", "atoms_with_most_spin": [{"atom": "Ir108", "spin": 0.68}, {"atom": "O42", "spin": 0.15, "from_the_added_atom_angstrom": 1.9, "bonds": "Ir at 1.91, Hf at 2.07, Hf at 2.08 Å"}], "unpaired_electrons_tried_in_either_method": [1, 3, 5], "starts": {"HSE06": 1, "r²SCAN": 12}, "largest_force_ev_per_angstrom": 0.036, "relaxed_positions_of_atoms_that_moved_over_0.15_angstrom": {"Hf5": [2.44, 7.67, 8.97], "Hf8": [9.53, 3.09, 8.11], "Hf14": [3.85, 2.9, 1.15], "Hf24": [2.25, 5.99, 0.79], "Hf33": [6.54, 3.9, 5.87], "O41": [0.7, 7.66, 10.34], "O43": [5.13, 10.02, 0.25], "O50": [1.9, 5.5, 9.56], "O51": [2.89, 0.3, 7.8], "O57": [3.74, 7.3, 0.0], "O61": [4.33, 3.2, 3.52], "O63": [1.81, 7.35, 2.17], "O64": [0.19, 5.61, 0.6], "O66": [6.94, 9.09, 1.79], "O67": [4.61, 4.84, 5.48], "O69": [8.43, 3.27, 6.4], "O85": [3.39, 4.82, 1.85], "O90": [4.09, 8.87, 2.2], "O94": [10.16, 9.77, -0.18], "O102": [6.88, 2.25, 4.76], "O106": [3.92, 8.89, 8.88], "Ir108": [5.32, 8.12, 0.85]}}, {"charge": "−1", "unpaired_electrons": 0, "carriers": "on or beside the defect", "lowest_of_the_charges_tried_at_fermi_levels": "above 2.26 eV and below 4.25 eV", "formation_energy_in_r2scan_ev": 11.96, "correction_included_in_hse06_ev": 0.18, "bonds_of_the_added_Ir": "O at 1.99, O at 2.03, O at 2.04, O at 2.06, O at 2.15, O at 2.23 Å", "unpaired_electrons_tried_in_either_method": [0, 2, 4], "starts": {"HSE06": 1, "r²SCAN": 15}, "largest_force_ev_per_angstrom": 0.006, "relaxed_positions_of_atoms_that_moved_over_0.15_angstrom": {"Hf1": [4.95, 5.28, 3.34], "Hf5": [2.44, 7.65, 9.03], "Hf7": [5.93, 2.85, 9.31], "Hf8": [9.49, 3.08, 8.13], "Hf24": [2.34, 5.89, 0.83], "Hf33": [6.51, 3.88, 5.92], "O42": [5.58, 6.28, 1.74], "O43": [5.13, 10.04, 0.27], "O46": [3.91, 3.11, 9.7], "O50": [1.86, 5.47, 9.59], "O57": [3.71, 7.22, 0.02], "O61": [4.56, 3.28, 3.7], "O63": [1.84, 7.3, 2.17], "O64": [0.23, 5.61, 0.63], "O69": [8.43, 3.27, 6.43], "O85": [3.51, 4.66, 1.84], "O89": [5.91, 3.61, 0.77], "O90": [4.11, 8.85, 2.24], "O99": [5.6, 2.99, 7.4], "O102": [6.91, 2.21, 4.85], "O106": [3.92, 8.87, 8.91], "Ir108": [5.36, 8.1, 0.88]}}, {"charge": "−2", "unpaired_electrons": 1, "carriers": "on or beside the defect", "formation_energy_in_r2scan_ev": 15.68, "correction_included_in_hse06_ev": 0.55, "bonds_of_the_added_Ir": "O at 2.03, O at 2.04, O at 2.06, O at 2.21, O at 2.31 Å", "atoms_with_most_spin": [{"atom": "Ir108", "spin": 0.76}], "other_minima": [{"uncorrected_energy_over_this_in_hse06_ev": 0.9, "unpaired_electrons": 3}], "unpaired_electrons_tried_in_either_method": [1, 3], "starts": {"HSE06": 2, "r²SCAN": 17}, "largest_force_ev_per_angstrom": 0.027, "relaxed_positions_of_atoms_that_moved_over_0.15_angstrom": {"Hf1": [4.92, 5.26, 3.33], "Hf7": [5.91, 2.86, 9.35], "Hf24": [2.26, 5.81, 0.82], "Hf33": [6.46, 3.9, 5.96], "O42": [5.54, 6.23, 1.75], "O46": [3.87, 3.11, 9.7], "O57": [3.51, 7.1, 0.0], "O61": [4.53, 3.27, 3.71], "O66": [7.48, 9.41, 1.91], "O85": [3.49, 4.62, 1.84], "O86": [3.98, 6.78, 4.13], "O89": [5.9, 3.61, 0.75], "O90": [4.07, 8.8, 2.23], "O99": [5.58, 3.0, 7.44], "O102": [6.85, 2.22, 4.94], "O106": [3.89, 8.85, 8.99], "Ir108": [5.41, 8.07, 0.88]}}, {"charge": "−3", "unpaired_electrons": 0, "carriers": "on or beside the defect", "lowest_of_the_charges_tried_at_fermi_levels": "above 4.25 eV", "formation_energy_in_r2scan_ev": 18.69, "correction_included_in_hse06_ev": 1.02, "bonds_of_the_added_Ir": "O at 1.99, O at 2.05, O at 2.08, O at 2.12 Å", "other_minima": [{"uncorrected_energy_over_this_in_hse06_ev": 0.23, "unpaired_electrons": 0}], "unpaired_electrons_tried_in_either_method": [0, 2, 4], "starts": {"HSE06": 2, "r²SCAN": 16}, "largest_force_ev_per_angstrom": 0.029, "relaxed_positions_of_atoms_that_moved_over_0.15_angstrom": {"Hf5": [2.46, 7.54, 9.14], "Hf12": [7.13, 9.52, 3.75], "Hf30": [8.58, 8.47, 0.23], "Hf31": [6.89, 5.57, 0.62], "O42": [5.67, 6.65, 1.94], "O53": [10.46, 0.06, 8.93], "O56": [9.22, 7.42, 9.3], "O62": [5.58, 10.5, 4.77], "O63": [1.55, 7.03, 2.24], "O66": [7.47, 9.28, 1.75], "O71": [6.81, 7.12, 10.15], "O89": [5.71, 4.05, 1.35], "O90": [3.38, 8.72, 1.83], "O94": [10.22, 9.79, -0.23], "O98": [1.72, 10.48, 0.72], "O106": [3.89, 8.86, 9.19], "Ir108": [5.45, 8.67, 1.67]}}]}